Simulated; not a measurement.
{"formula": "Cr3N2", "space_group": "R-3c", "property": "magnetic moments under pressure", "method": {"name": "r²SCAN, from cells of slightly less and more volume with the shape and atoms relaxed, at 0 K", "program": "dft", "known_error": "In our tests of r²SCAN on three strongly magnetic metals, the net moment's fall with pressure was within 12% of the measured one in two of them, but three times too small in YFe₂, and in 29 crystals whose d ln m/d ln V was 1 or more, another meta-GGA found no magnetic order in half, and typically differed by a factor of two in the rest."}, "notes": ["r²SCAN can give V, Cr or Mn moments that are too large, or that the real metal lacks, and may then make it far too soft. In one test, on ten metals in which a third or more of the atoms were of those elements and had at least 1 μB, three bulk moduli were 24 to 43% below the measured ones, and the rest within 18%.", "The remaining notes are on the crystal's structure and ground state.", "r²SCAN can give a metal moments that are too large, or that the real one lacks, and can choose the wrong order.", "r²SCAN puts the magnetic metals Cr, Fe and Co too low in energy beside many of their compounds, so this crystal's energy above the hull may be too high."], "caution": "The crystal's structure or ground state is in some doubt; see the notes after the results.", "structure": {"cell": {"a": 4.866, "c": 14.393}, "sites": [["Cr", "18e", 0.3239, 0, 0.25], ["N", "12c", 0, 0, 0.1588]], "relaxed_in": "r²SCAN", "starting_structure": "a calculated one from the Alexandria database"}, "values": {"log_moment_slope_with_log_volume": 1.61, "hydrostatic_bulk_modulus_GPa": 181}, "ground_state": {"method": "r²SCAN", "program": "dft", "energy_above_hull_meV_per_atom": 233, "magnetic_order": "ferrimagnetic", "kind_of_order_is_decided_in_this_method": false}, "notes_on_the_results": {"notes": ["With 2% less and more volume (steps of 0.02 in ln V), and the shape and atoms relaxed, in the same magnetic order, the pressure changes by +3.79 and −3.44 GPa, which is a bulk modulus of 181 GPa. Each 1% of volume changes a by 0.38% and c by 0.25%.", "The integral of the spin density's size, which is 1.55 μB per atom, changes by −3.27% when squeezed and by +3.18% when stretched, so d ln m/d ln V is 1.61. The net moment changes by −0.003 and +0.001 μB per formula unit.", "The remaining notes are on the crystal's structure and ground state.", "Another structure of this formula, one from the Materials Project in space group I4/mmm, lies 149 meV per atom below the crystal.", "The magnetic order is undecided, since the lowest states are too close to rank with confidence.", "A non-collinear magnetic order, of which none was calculated, is likely to be lower.", "In its magnetic order, a distortion strains the crystal by up to 1.7% and shifts atoms by up to 0.04 Å, which is averaged out in the structure that is given."]}, "run_times": {"this_property": ["r²SCAN relaxation in a fixed cell, 7 runs (10 atoms, 972 k-points, spin-polarised): from 27 s (2 steps) to 76 s (5 steps) on 16 vCPUs (AMD EPYC), summing to 5.1 min."]}}